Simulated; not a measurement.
{"formula": "CrV2Se6", "space_group": "C2/m", "property": "one free layer's structure and bands, and the energy to peel it off the crystal", "method": {"name": "r²SCAN+rVV10", "program": "dft", "known_error": "Layers with moments or a Hubbard U are all but untested against measurement, and in our tests of r²SCAN+rVV10 on others its exfoliation energies lay within the wide scatter of measurements for three crystals and 35% under the one measurement for a fourth, and of gapless layers only graphene has been compared, whose work function it put 0.3 eV too low."}, "notes": ["The layer's values leave out spin–orbit coupling.", "The free layer keeps the order of spins that it has within the crystal, though the crystal as a whole is antiferromagnetic, and no other was tried.", "r²SCAN can give a metal moments that the real one lacks, so the layer's may be false, and so may the bands that it has with them.", "The shortest contact between the crystal's layers is Se–Se.", "The layer was relaxed with about 14 Å of vacuum between its images, keeping its symmetry, and wasn't tested for distortions or unstable vibrations. Its cell is converged to about 0.3% by its stress, with any steps made between relaxations in fixed cells.", "The space group and the ground state are the bulk crystal's, as are the sizes of the errors in the later notes, though their warnings about the method hold for the layer too.", "The remaining notes are on the crystal's structure and ground state.", "Without a U, r²SCAN+rVV10 can turn an insulating sulfide or selenide with moments into a metal, as r²SCAN did GaV₄S₈ in our tests, though most such metals had no gap in HSE06 either.", "r²SCAN+rVV10 can give a metal moments that are too large, or that the real one lacks, and can choose the wrong order."], "caution": "Some of these results are doubtful; see the notes after them.", "values": {"exfoliation_energy_meV_per_Å2": 21.4, "exfoliation_energy_meV_per_atom": 70, "exfoliation_energy_from_a_better_stacking_meV_per_Å2": 21.7, "layer_band_gap_eV": 0.0, "layer_states_at_fermi_level_per_eV_per_atom": 0.3, "layer_work_function_eV": 5.69, "layer_magnetic_order": "ferrimagnetic", "layer_net_moment_μB_per_formula_unit": 0.42, "layer_thickness_between_outermost_nuclei_Å": 3.18, "layer_strain_when_freed_percent": -0.3, "layer_spacing_in_the_crystal_Å": 6.33, "shortest_contact_between_layers_Å": 3.76}, "structure": {"free_layer": {"layer_group_in_its_standard_setting": "c2/m11", "cell": {"a": 3.384, "b": 8.867, "gamma": 101.0}, "columns": ["element", "x", "y", "height_Å", "moment_within_its_sphere_μB"], "atoms": [["Cr", 0.0, 0.0, 0.0, 2.56], ["V", 0.3302, 0.6604, -0.001, -1.11], ["V", 0.6698, 0.3396, 0.001, -1.11], ["Se", 0.2213, 0.4426, -1.59, 0.07], ["Se", 0.5556, 0.1112, -1.533, -0.04], ["Se", 0.8879, 0.7758, -1.533, 0.04], ["Se", 0.1121, 0.2242, 1.533, 0.04], ["Se", 0.4444, 0.8888, 1.533, -0.04], ["Se", 0.7787, 0.5574, 1.59, 0.07]], "relaxed_in": "r²SCAN+rVV10"}, "bulk_crystal": {"cell": {"a": 15.933, "b": 3.394, "c": 7.423, "beta": 111}, "sites": [["Cr", "2a", 0, 0, 0], ["V", "4i", 0.33, 0, 0.6608], ["Se", "4i", 0.166, 0, 0.09], ["Se", "4i", 0.1655, 0, 0.5808], ["Se", "4i", 0.498, 0, 0.7548]], "relaxed_in": "r²SCAN+rVV10", "starting_structure": "a calculated one from the Alexandria database"}}, "ground_state": {"method": "r²SCAN+rVV10", "program": "dft", "energy_above_hull_meV_per_atom": 35, "magnetic_order": "antiferromagnetic", "kind_of_order_is_decided_in_this_method": false}, "notes_on_the_results": {"notes": ["By an estimate from runs of rigid layers, the crystal would gain 0.3 meV/Å² by sliding its layers to another stacking.", "The remaining notes are on the crystal's structure and ground state.", "The magnetic order is undecided, since the lowest states are too close to rank with confidence.", "Against the structure on which the magnetic orders were first compared, the lowest one's relaxation strains the crystal by up to 2.9% and shifts atoms by up to 0.05 Å."]}, "run_times": {"this_property": ["r²SCAN+rVV10 single point, 10 runs (spin-polarised): from 23 s (9 atoms, 112 k-points, cell with vacuum) to 5.5 min (18 atoms, 672 k-points) on 16 vCPUs (AMD EPYC), summing to 37 min.", "r²SCAN+rVV10 relaxation in a fixed cell, 4 runs (9 atoms, 112 k-points, spin-polarised, cell with vacuum, 4 steps): 28 to 36 s each on 16 vCPUs (AMD EPYC), summing to 2.1 min.", "r²SCAN+rVV10 single point with band energies (9 atoms, 112 k-points, bands at 157 k-points, spin-polarised, cell with vacuum): 41 s on 16 vCPUs (AMD EPYC).", "Together these used 11 vCPU-hours."]}}